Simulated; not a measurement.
{"formula": "MnTe", "space_group": "Pnma", "property": "effective masses", "method": {"name": "r²SCAN+rVV10 without spin–orbit coupling or phonons, as the bare bands' conductivity masses, averaged over each edge's carriers at 300 K", "program": "The DFT code and BoltzTraP2 26.3.1", "known_error": "We have no test on magnets, whose masses depend strongly on the functional."}, "notes": ["A carrier's mass is the harmonic mean over directions.", "The distance to the next band is the least at one k-point, among the states within 0.1 eV of the edge.", "Spin–orbit coupling on its heavy atoms can change the masses markedly.", "The moments are held in their order, which a real crystal may have lost at 300 K. Another order, even of nearly the same energy, can halve or double a heavy mass.", "Coordinates of k are in the reciprocal axes of the conventional cell.", "The remaining notes are on the crystal's structure and ground state.", "Without a U, the gap in r²SCAN+rVV10 of a compound with moments on an open d shell can be several times too narrow.", "With spin–orbit coupling a gap in r²SCAN+rVV10 is usually too narrow, so it needn't be nearer the real one than the gap without.", "r²SCAN+rVV10 can choose the wrong magnetic order, or give one to a crystal that really has none."], "caution": "The crystal's structure or ground state is in some doubt; see the notes after the results.", "structure": {"cell": {"a": 7.043, "b": 4.513, "c": 7.493}, "sites": [["Mn", "4c", 0.1231, 0.25, 0.0955], ["Te", "4c", 0.2387, 0.25, 0.4426]], "relaxed_in": "r²SCAN+rVV10", "starting_structure": "a calculated one from the Materials Project"}, "values": {"electron_mass_mₑ": 2.6, "electron_masses_by_direction_mₑ": {"along a": 2.4, "along b": 2.4, "along c": 3.0}, "electron_density_of_states_mass_mₑ": 3.8, "effective_density_of_conduction_states_at_300_K_per_cm3": 1.9e+20, "conduction_bottom_at": "near k = (0, 0.36, 0.5)", "distance_to_the_next_conduction_band_of_its_spin_eV": 0.06, "hole_mass_mₑ": 1.6, "hole_masses_by_direction_mₑ": {"along a": 1.4, "along b": 1.6, "along c": 1.7}, "hole_density_of_states_mass_mₑ": 1.8, "effective_density_of_valence_states_at_300_K_per_cm3": 5.9e+19, "valence_top_at": "Γ", "distance_to_the_next_valence_band_of_its_spin_eV": 0.01}, "measured": ["Measured on MnTe (hexagonal, P63/mmc): hole mass 0.47 m_e (5e+19 carriers per cm³, 77 to 240 K, p-type, from thermopower).", "Measured on MnTe (hexagonal, P63/mmc): hole mass 0.25 m_e (in the basal plane).", "Measured on MnTe (hexagonal, P63/mmc): hole mass 1 m_e (along c, 80 K, p-type, low resistivity, infrared reflectance).", "Measured on MnTe (hexagonal, P63/mmc): hole mass 0.35 m_e (single crystal, 2.5e+17 carriers per cm³, 100 K, p-type, from thermopower and resistivity).", "Measured on MnTe (hexagonal, P63/mmc): hole mass 0.3 m_e (single crystal, 6e+18 carriers per cm³, 100 K, p-type, from thermopower and resistivity).", "Measured on MnTe (hexagonal, P63/mmc): hole mass 0.25 m_e (in the basal plane, 80 K, p-type, low resistivity, infrared reflectance)."], "ground_state": {"method": "r²SCAN+rVV10", "program": "dft", "energy_above_hull_meV_per_atom": 45, "magnetic_order": "antiferromagnetic"}, "notes_on_the_results": {"notes": ["The remaining notes are on the crystal's structure and ground state.", "The crystal's relaxation moved far from the starting structure.", "The crystal's relaxation began in space group P2_1/m with 8 atoms in the primitive cell, and ended within 0.03 Å of the higher symmetry of space group Pnma.", "The crystal lies 45 meV per atom above another structure of this formula, one from our own calculations in space group P4/nmm.", "Another structure of this formula, a measured one (COD 1537607) in space group P6_3/mmc, lies 33 meV per atom below the crystal."]}, "run_times": {"this_property": ["r²SCAN+rVV10 single point with band energies, 7 runs (8 atoms, 168 k-points, spin-polarised): from 11 s (bands at 1 k-point) to 77 s (bands at 320 k-points) on 16 vCPUs (Intel Xeon), summing to 5.1 min.", "BoltzTraP2, band interpolation and Boltzmann transport (8 atoms, 18 bands, 648 irreducible k-points): 35 s on 4 vCPUs (Intel Xeon).", "Together these used 84 vCPU-minutes."]}}